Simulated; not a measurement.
{"formula": "HoMoB4", "space_group": "Pbam", "property": "point defect", "of": {"defect": "interstitial H"}, "method": {"name": "HSE06 supercell at one k-point, with the atoms held where r²SCAN left them after a search in PBEsol, and corrected for its size", "program": "VASP 6.6.1, with our DFT code for the band gap and the permittivities, and pydefect 0.10.1 for the correction", "known_error": "Hydrogen's levels were 0.09 eV from measured ones on average in eight semiconductors."}, "notes": ["Only its likeliest places were calculated, so a lower one may have been missed. Only the nearest neighbours are listed, so longer bonds may be left out.", "A shallow level's depth isn't the hybrid's own, since the model takes its mass and permittivity from the study in r²SCAN.", "The remaining notes are on the crystal's structure and ground state.", "Ho is calculated as trivalent, with its 4f electrons held in the core, so their moment and levels are left out. Its PAW file is pslibrary's, regenerated with an added f projector that was set by agreement with VASP.", "In an intermetallic compound, boride, carbide or silicide of a transition metal, the gap in r²SCAN can be too wide as well as too narrow."], "caution": "Some of these results are doubtful; see the notes after them.", "structure": {"cell": {"a": 6.003, "b": 11.597, "c": 3.609}, "sites": [["Ho", "4g", 0.1274, 0.1494, 0], ["Mo", "4g", 0.129, 0.4168, 0], ["B", "4h", 0.0238, 0.6937, 0.5], ["B", "4h", 0.1142, 0.5476, 0.5], ["B", "4h", 0.1333, 0.9682, 0.5], ["B", "4h", 0.2132, 0.8139, 0.5]], "relaxed_in": "r²SCAN", "starting_structure": "a calculated one from the Materials Project"}, "values": {"host_band_gap_eV": 0.51, "stable_charges": [1, 0], "transition_levels": [{"charges": "+1/0", "above_valence_band_eV": 0.51, "below_conduction_band_eV": 0.0, "kind": "shallow donor"}]}, "ground_state": {"method": "r²SCAN", "program": "our DFT code", "energy_above_hull_meV_per_atom": 0, "magnetic_order_without_4f_moments": "none"}, "notes_on_the_results": {"notes": ["Charges from +1 to −1 were calculated, in a supercell of 96 atoms whose images lie 9.4 Å apart. There, at one mean-value k-point, away from Γ, VASP relaxed ten defect structures with PBEsol, and then, with r²SCAN, the best at each charge that the defect held. A relaxation stops, often at its first step in the second functional, once it is predicted to gain under 4 meV more in the first or 8 meV in the second, and that gain is counted. One that runs out of steps may have up to 50 meV left. The size correction (after Kumagai and Oba) uses a static permittivity of 29 to 35 by axis, from our DFT code's perturbation theory with r²SCAN. That functional gives this crystal a direct gap of only 0.46 eV, so the permittivity is a rough one, from a coarse k-mesh that avoids the points of high symmetry.", "VASP then ran HSE06 on two of the defect's structures and on the perfect cell, with the atoms held. Those are the states that were stable in r²SCAN or might become so, and the hybrid hasn't tested any other charge. The valence-band top is the perfect cell's highest level, moved by r²SCAN's step from its k-point to the true top, and the gap of 0.5 eV is HSE06's by our DFT code. The 4f electrons of Ho are held in the core, so any band edge, level or trapping that they would bring is left out.", "As the Fermi level rises through the gap, the defect's charge goes from +1 to 0. (+1/0) is shallow: no deeper state of its electron was found, and a hydrogen-like model with a calculated band mass of 0.49 free-electron masses binds it by under 0.01 eV. No negative state was found to be stable in the gap.", "Counting from the valence-band top, the study from r²SCAN's energies, in the same gap, has (+1/0) shallow, under 0.01 eV from the conduction-band bottom by a hydrogen-like model.", "At a charge of +1, it has 1 Mo at 1.69 Å and 2 B at 1.84 to 1.88 Å.", "In HSE06 some of the charge is in a band at a charge of 0, so that state is left out.", "These further numbers aren't settled. A state at a charge of 0 isn't counted, since some of the charge is in a band. If it is counted, then by HSE06's own states, at +1 and 0, (+1/0) lies 0.21 eV inside the conduction band. The energy of so spread an electron depends on the cell. At its one k-point, the perfect crystal's lowest empty level lies 0.47 eV above the conduction-band bottom, and the electron gains up to 0.13 eV by exchange with itself."]}, "run_times": {"this_property": ["Our DFT code, r²SCAN single point (24 atoms, 32 k-points): 18 s on 4 vCPUs (Intel Xeon).", "Our DFT code, HSE06 single point with band energies (24 atoms, 64 k-points, bands at 6 k-points): 5.6 min on 16 vCPUs (Intel Xeon).", "Our DFT code, r²SCAN single point with band energies (24 atoms, 72 k-points, bands at 4 k-points): 20 s on 4 vCPUs (Intel Xeon).", "Our DFT code, r²SCAN DFPT permittivity and Born charges with their ground state (24 atoms, 30 k-points): 70 s on 16 vCPUs (AMD EPYC).", "Our DFT code, r²SCAN DFPT Γ-point phonons with their ground state (24 atoms, 30 k-points): 23 min on 16 vCPUs (Intel Xeon).", "pydefect, finite-size charge corrections, 11 runs: 2 to 3 s each on 4 vCPUs, summing to 23 s.", "Its runs, timed or not, include those on the perfect crystal, and the semilocal search for the defect's structures."]}}